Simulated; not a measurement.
{"formula": "GdMg2Ag", "space_group": "Fm-3m", "property": "Mössbauer parameters", "of": {"nucleus": "155Gd"}, "method": {"name": "r²SCAN", "program": "dft", "known_error": "In our tests its isomer shifts missed 17 measured ones by 0.02 mm/s on average, of a range of 0.7."}, "notes": ["The parameters are for atoms at rest. Velocities are for the γ ray of 86.5 keV. The coupling is eQVzz, for the ground level's tabulated quadrupole moment Q of +1270 mb (Stone, IAEA, INDC(NDS)-0833, 2021).", "The isomer shift is against a source in SmPd₃, from the density at the nucleus by a straight line that is fitted to the measured shifts of 17 sites. Thirteen of those sites are in closely related silicides, and none is in an oxide. In our tests on three metals, Vzz was 0.4 to 1.6 times the measured one.", "Spin–orbit coupling is left out, which can move the gradients at and beside Gd. In our tests it moved some heavy elements' by next to nothing, and Bi's in Bi₂Se₃ by over half.", "The gradients are those of the magnetic state, whose order, uneven filling of the orbitals or slight distortion can give a site a gradient or an asymmetry that the structure's symmetry forbids.", "The remaining notes are on the crystal's structure and ground state.", "A real form can lie above another if it is made at high pressure or temperature. DFT can also misrank two forms, as r²SCAN puts rutile above anatase, and hcp Co above bcc.", "r²SCAN can choose the wrong magnetic order in a metal."], "caution": "The crystal's structure or ground state is in some doubt; see the notes after the results.", "values": {"sites": {"Gd": {"isomer_shift_mm_per_s": 0.46, "quadrupole_coupling_mm_per_s": 0.32, "Vzz_1e21_V_per_m2": 0.72, "asymmetry": 0, "Vzz_axis": "along ⟨100⟩"}}}, "structure": {"cell": {"a": 7.062}, "sites": [["Gd", "4a", 0, 0, 0], ["Mg", "8c", 0.25, 0.25, 0.25], ["Ag", "4b", 0.5, 0.5, 0.5]], "relaxed_in": "r²SCAN", "starting_structure": "a calculated one from the Materials Project"}, "ground_state": {"method": "r²SCAN", "program": "dft", "energy_above_hull_meV_per_atom": 134, "magnetic_order": "antiferromagnetic"}, "notes_on_the_results": {"notes": ["No hyperfine field is given, since in our tests at Eu and Gd its contact part was 3 to 8 times the whole measured field.", "The structure's symmetry would allow no gradient at Gd, but the magnetic order, or a distortion too slight to be shown, breaks that symmetry.", "The remaining notes are on the crystal's structure and ground state.", "Another structure of this formula, one from Alexandria in space group Cmcm, lies 131 meV per atom below the crystal.", "In its magnetic order, a distortion strains the crystal by up to 1.4%, which is averaged out in the structure that is given."]}, "run_times": {"this_property": ["r²SCAN single point with electric field gradients, 2 runs (8 atoms, spin-polarised): 21 s (1,134 k-points) and 37 s (2,268 k-points) on 16 vCPUs (AMD EPYC)."]}}